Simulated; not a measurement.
{"material": "amorphous SiO₂/largely crystalline HfO₂ with an oxide layer of 75% Ag and 25% Ti", "family": "dipole layers between amorphous silica and largely crystalline hafnia", "design": {"dopant": "Ag", "codopant": "Ti", "share": 25}, "added_cations_1e14_per_cm2": {"Ag": 5.44, "Ti": 1.81}, "method": "Learned potentials made this structure. NEP89 quenched the two films, and PET-MAD relaxed them, and then, with every mass set to 25 u, melted the middle of the stack at 5000 K, held it at 3200 K for 4.5 ps, cooled it to 1400 K in 9 ps and then to 100 K, and relaxed it. r²SCAN in our DFT code at 500 eV (PAW, Γ point, dipole correction) then relaxed it for up to 12 steps, towards 0.12 eV/Å. Atoms tagged 0 stayed where the potentials put them, and those tagged 2 moved as one body. The undoped stacks' and crystalline oxides' values were calculated beforehand in our DFT code, with the same PAW files. A threshold shift is the vacuum step of a blank, which is the same stack with a layer of HfO₂, less this stack's.", "check_against_measurements": {"summary": "This method missed its check against measured shifts twice. At first, against the stack with no layer, only three of La, Al, Y, Mg and Sc had the right sign, where four were asked. The blank was brought in after that, and Ti, Ta, Sr and three lanthanides were tried, the last with Y standing in for them in the melt. Differences between layers were then 0.32 V off (root mean square), where 0.25 was allowed and predicting no change gives 0.44. Against the blank, ten of the 11 shifts were too negative, and two of the three measured as positive weren't reproduced. The most negative shift was about twice the largest reported for it, and for the four new elements with negative measured shifts, differences were no better than predicting none. So the check supports a large change's direction, and not its size. Most measured doses are unknown, and two values are inferred from abstracts. The other elements, and the gap, thickness and energy, are unchecked.", "properties": {"threshold shift": {"bar": "missed, with differences between layers 0.32 V off, where 0.25 was allowed and predicting no change gives 0.44, and two of three measured positive shifts not reproduced", "least_change_taken_as_resolved": "0.75 V"}}}, "limits": "There is no silicon channel, gate metal or fixed charge, and the layer was put at the interface by hand. The potentials have no explicit long-range electrostatics. PET-MAD's energies favour large dipoles more than r²SCAN's do, so it probably exaggerates differences between layers. The slab's free faces can set its gap. The melt's height is fixed by an assumed volume for each oxide, which the added thickness mostly repeats.", "zero_of_the_shifts": "The blank only adds HfO₂ to HfO₂, which should shift nothing, yet its vacuum step lies 0.26 ± 0.05 V from that of the stack with no layer, for an unknown cause. So the zero of these shifts is unsure by about that much, and those from the blank were mostly more negative than the measured ones.", "cells": 122, "threshold_shift_V": {"mean": -0.882, "standard_error": 0.079}, "added_thickness_angstrom": {"mean": 2.017, "standard_error": 0.026}, "slab_gap_r2SCAN_plus_HSE06_opening_eV": {"mean": 3.322, "standard_error": 0.055}, "energy_per_cation_from_crystalline_oxide_eV": {"mean": -0.034, "standard_error": 0.033}, "single_cells_shifts_V": [-0.56, -1.6, -0.44, -3.01, -1.85, 0.69, -0.45, -1.22, -1.08, -1.44, -0.71, -1.25, 0.55, -0.71, 0.27, -0.75, -0.74, -2.56, -0.8, -0.82, -1.21, -1.19, -1.0, -0.18, -1.73, -0.6, -2.01, -0.94, -1.54, 1.2, -1.0, -1.27, -0.35, -0.02, -1.74, -0.75, 0.61, -1.04, -0.21, -0.58, -2.77, -1.19, -0.93, -1.45, -0.02, -0.33, -0.64, -1.23, -1.44, -0.4, -1.66, 0.05, -2.18, -2.32, -1.26, -0.68, -0.6, 0.38, -1.09, -0.78, -2.0, -1.07, -0.84, -0.29, -0.29, -0.35, -2.74, -0.21, 0.92, -1.9, -0.46, -0.39, -1.0, -2.32, -1.33, -1.41, -1.02, -1.79, 0.53, -0.64, -0.83, -0.59, -1.13, -1.45, -1.37, -0.48, -0.08, -0.14, 0.77, -0.14, -1.98, 0.66, -1.28, -1.43, -2.39, -1.83, 0.03, -0.29, 0.31, -1.93, -1.16, -1.94, -1.66, 1.26, -0.95, -2.01, -0.55, -2.36, 0.26, -1.52, -0.82, -1.12, -1.41, 0.1, -1.03, -0.55, -0.59, -0.8, -1.41, -1.15, 1.09, -0.59], "report": "Means over 122 cells, each ± its standard error. Learned potentials melted, quenched and relaxed them, and r²SCAN relaxed their middles further.\nLeft out: 6 because an atom of the melt reached an outer face.\nThreshold shift from the blank: −0.88 ± 0.08 V. Single cells scatter by 0.87 V, with quartiles of −1.43, −0.89 and −0.36 V.\nThat is a dipole of −0.32 ± 0.03 D for each added cation, counted positive where the hafnia's side is positive.\nFrom the stack with no layer, the shift would be −0.60 ± 0.08 V. The check against measurements didn't settle which zero is better.\nFormal ionic charges on the same atoms, with no electronic screening, would give −2.35 ± 0.32 V from the blank.\nIn 4 of the cells, HSE06 at fixed atoms moves the shift by −0.08 ± 0.03 V. That isn't included.\nNo measured shift was compared for Ag.\nMeasured with Ti alone, in other stacks: about +0.25 V for 1 nm of its oxide (Maeng et al., Applied Physics Letters 96, 082905, 2010).\nAg: effective coordination number 3.0, with Ag–O bonds of 2.29 Å. Of its oxygens, 51% also bind Si and 58% Hf. Its depths have a standard deviation of 2.0 Å.\nTi: effective coordination number 4.2, with Ti–O bonds of 1.86 Å. Of its oxygens, 34% also bind Si and 62% Hf. Its depths have a standard deviation of 1.4 Å.\nAgainst the stack with no layer, Si–O–Si bridges change by −0.3 ± 0.2 a cell, and oxygens on just one Si by +0.7 ± 0.3. Against the blank, whose HfO₂ itself opens about two bridges, they change by +1.8 ± 0.2 and −3.4 ± 0.4.\nThickness added to the stack with no layer: +2.02 ± 0.03 Å. The melt was held 2.08 Å taller, by an assumed 28.7 Å³ for each added cation with its oxygen, so this thickness mostly repeats an input.\nGap of the whole slab: 3.32 ± 0.05 eV, against 5.09 in the blank. It is r²SCAN's mean of 2.27 eV, plus the 1.05 eV that HSE06 adds in 4 of the cells.\nIn r²SCAN the highest filled state lies 52% on Ag, 45% on O, with 5% in the two unmelted outer layers. In r²SCAN the lowest empty state lies 41% on Ag, 37% on O, 16% on Ti, with 4% in the two unmelted outer layers. A state's shares are as our DFT code divides it among the atoms, and another division would give other shares.\nEnergy to take in a cation from Ag₂O (space group 224, relaxed in r²SCAN in VASP) and TiO₂ (space group 136, relaxed in r²SCAN in VASP): −0.03 ± 0.03 eV. It includes what the fast quench leaves in the glass.\nr²SCAN's root mean square force on the melted atoms was 0.22 eV/Å before it relaxed them. The largest force left in a cell has a median of 0.10 eV/Å, and is at most 2.90.", "run_times": ["melt and quench of 2 cells with the learned potential PET-MAD, 64 runs (159 atoms): 2,038 to 5,096 s each on 4 vCPUs (AMD EPYC, Intel Xeon).", "r²SCAN relaxation in our DFT code, 122 runs (159 atoms): 91 to 1,051 s each on 16 vCPUs (AMD EPYC, Intel Xeon).", "HSE06 single point in our DFT code, 4 runs (159 atoms): 439 to 852 s each on 16 vCPUs (AMD EPYC, Intel Xeon)."]}